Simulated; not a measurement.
{"step": "N2O* → NO* + N*", "covered_by": "acac*, 3 in the cell, or 1.9 a nm²", "abbreviations": {"acac": "acetylacetonate, C5H7O2"}, "face": "Rh(111)", "about": "Part of a network of reactions for the thermal atomic layer deposition of Rh on itself. The slab was cut from the crystal at rev-vdW-DF2's lattice (a = 3.811 Å), and is 6.6 Å thick, with its lowest 50% of atoms held. In rev-vdW-DF2's tests of this slab with Cl, CO and an adatom, a finer k-mesh than the energies' moved an energy of adsorption by up to 0.01 eV (0.6%), a wider cell (where the site was the same) by 0.04 eV (2.1%), and more held layers by 0.06 eV (3.0%), where the percentages are of those energies' mean size. The clean slab has no moment in rev-vdW-DF2, but r²SCAN+rVV10 has a magnetic state that is 3 meV an atom lower, which isn't used.", "method": "Plane-wave PAW DFT in our DFT code. rev-vdW-DF2 made the structures and vibrations, from starts that learned potentials proposed, and r²SCAN+rVV10, optB88-vdW and RPBE are single points on those structures. optB88-vdW is close kin to rev-vdW-DF2, so their agreement shows little. RPBE has no dispersion, so it binds large fragments too weakly, to the slab and to each other. A star marks what is adsorbed. Energies are electronic, with no zero-point energy unless they say so. PET-MAD ran with D3 dispersion. The slab is Rh100, with its lowest 50 atoms held, in a cell of 1.57 nm² by 25 Å, with a dipole correction. Its k-mesh is 2×2 shifted for structures and 3×3 for energies, which are extrapolated from a Gaussian smearing of 0.2 eV. Each energy had a search for lower electronic states. rev-vdW-DF2's also tested for a magnet, and the other methods have spin only where it found one. In a bond or a structure the slab's atoms are marked (s) and the layer's (l), and z is from the slab's highest atom under the layer alone. Atoms count as bonded within 1.22 times the sum of their covalent radii plus 0.1 Å, and hollows of different stacking aren't told apart. Wavenumbers are with the slab held still, so by the reduced mass the stretch of a bond to one of its atoms is too low, by up to about half where that atom is much the lighter. The layer is held still too, so the stretch of a heavy atom's bond to one of its light atoms can be several times too low. The layer's copies are spectators, and whatever the equation names is added to them. Every structure has that same count, which stay whole on the slab but are arranged anew, and its energy is taken against the layer alone, as its own search arranged it, which needn't be the lowest way. What is added can squeeze the spectators into the rest of a small cell, which can cost more than on a wide face at this coverage. Only a metal atom that is added, bare or in a complex, may bond to spectators, and not if one of its ligands is their like. Any other bond to one counts as another species, and so as another step. Whether such a layer would form, or last at a process's temperature, isn't tested here. Each reactant and product is at its lowest found, in a cell of its own with the whole layer. But N2O* was sought by landing the free molecule, so a lower form may lie behind a barrier. A path may pass through such a form, and the values still count from the given one.", "the_layer_alone_in_rev-vdW-DF2": {"copies_by_their_bonds": {"C to 1 Rh (×3); O to 1 Rh; O to 2 Rh": 3}}, "search": "The learned potential PET-MAD began 18 scans and 40 guesses with the bonds half made, tried tops in 64 further arrangements of the spectators, and refined the lowest. DFT tried 3 of its lowest paths, and a lower one may exist. Moves between sites, of the spectators too, are taken to be faster than the step.", "known_errors": ["Against 15 barriers of small molecules on Ru, Rh, Ir and NiAl, derived from measurements (three are those of functionals that match molecular beams, one of them RPBE), the mean absolute error was 0.41 eV (46% of the mean size) in rev-vdW-DF2, 0.50 (55%) in r²SCAN+rVV10, 0.35 (39%) in optB88-vdW and 0.16 (18%) in RPBE. On average rev-vdW-DF2 put the 7 from the gas 0.56 eV (77%) too low, the 5 splittings on the surface 0.29 eV (31%) too low and the 3 recombinations 0.28 eV (22%) too high. In rev-vdW-DF2, 29 differences between them of over 0.2 eV (0.87 on average) were 58% off, and 86% had the right sign. So rev-vdW-DF2 missed our pass mark (0.2 eV and 25%, with differences under 50% off and 85% right in sign). RPBE met it. Trends between faces are barely tested. No measured case had a halogen, a precursor or a large ligand, or was on Mo or a silicide.", "That check is of clean faces. Among spectators only two values were checked, water's binding among O on Ru and CO's barrier to burning among O on Rh (with 0.44 of a layer, against the measured 0.5), and the mean absolute error was 0.18 eV (20% of the mean size) in rev-vdW-DF2, 0.33 (37%) in r²SCAN+rVV10, 0.18 (21%) in optB88-vdW and 0.27 (30%) in RPBE. These are too few for a pass.", "A lower arrangement may exist. A fragment that is no step's reactant has seldom had such a start.", "Of 161 random states and tops on covered faces, a search twice as long from another seed found one lower by over 0.1 eV for 29 (18%), by 1.12 eV at most, and only a higher one for 25. It found one for 1 of the 2 that had none.", "In 14 random cases with no spin in the narrower cells, VASP's r²SCAN+rVV10 gave the saddles' heights over their two ends within 0.008 eV of this program's on average (1.0% of their mean size), and 0.04 eV at worst."], "outcome": "The top is a saddle that was converged on DFT's forces, with a negative curvature along its mode. DFT relaxations from its two sides gave the structures before and after it. Those could stop at 0.05 eV/Å, so either may be a shelf and no true minimum.", "top_above_the_reactants_eV": {"covered": {"rev-vdW-DF2": 0.26, "r²SCAN+rVV10": 0.25, "optB88-vdW": 0.34, "RPBE": 0.33, "range": "0.09 eV, 31% of their mean size (0.09 eV without RPBE)"}, "clean": {"rev-vdW-DF2": 0.2, "r²SCAN+rVV10": 0.16, "optB88-vdW": 0.19, "RPBE": 0.37}}, "top_above_the_free_molecule_eV": {"covered": {"rev-vdW-DF2": -0.38, "r²SCAN+rVV10": -0.57, "optB88-vdW": -0.39, "RPBE": 0.75, "range": "1.32 eV, 253% of their mean size (0.19 eV without RPBE)", "signs": "differ, but only by RPBE's"}, "clean": {"rev-vdW-DF2": -0.4, "r²SCAN+rVV10": -0.63, "optB88-vdW": -0.38, "RPBE": 0.59}}, "top_above_the_products_eV": {"covered": {"rev-vdW-DF2": 2.2, "r²SCAN+rVV10": 2.34, "optB88-vdW": 2.17, "RPBE": 2.15, "range": "0.19 eV, 9% of their mean size (0.17 eV without RPBE)"}, "clean": {"rev-vdW-DF2": 2.1, "r²SCAN+rVV10": 2.21, "optB88-vdW": 2.06, "RPBE": 2.11}}, "reaction_energy_eV": {"covered": {"rev-vdW-DF2": -1.95, "r²SCAN+rVV10": -2.08, "optB88-vdW": -1.83, "RPBE": -1.81, "range": "0.27 eV, 14% of their mean size (0.25 eV without RPBE)", "signs": "agree"}, "clean": {"rev-vdW-DF2": -1.91, "r²SCAN+rVV10": -2.05, "optB88-vdW": -1.86, "RPBE": -1.74}}, "rise_of_the_top_from_the_clean_face_eV": {"rev-vdW-DF2": 0.02, "r²SCAN+rVV10": 0.06, "optB88-vdW": -0.01, "RPBE": 0.16, "range": "0.17 eV, of values near zero (0.07 eV without RPBE)", "signs": "too near zero to tell"}, "entrance": "PET-MAD pressed the molecule through the layer onto the slab and lifted it off in several ways, and DFT relaxed only the highest point of the lowest one or two, with the height of its centre held and springs that keep its bonds from stretching far, which can raise it. A point whose layer then moved by over 0.8 Å is passed over, so the easiest way in may be lower. It lay 5.7 Å from the slab, and at -0.13 eV against the free molecule in rev-vdW-DF2. So no clear barrier over the gas was seen, but the potential may hide one further in.", "rates": {"about": "By transition-state theory, at kT/h over the highest in free energy of the top and the two sides, with no tunnelling, diffusion or count of equivalent paths. Where two fragments meet, a constant is per site, and is to be multiplied by both coverages. The adsorbate's atoms vibrate harmonically on a rigid slab, with imaginary modes and those under 50 cm⁻¹ raised to that, which understates the entropy of what is loosely bound. They leave out the layer's own vibrations and the entropy of its arrangements.", "°C": [200, 300, 400], "forward": {"rev-vdW-DF2_zero_point_change_to_the_top_eV": -0.05, "rev-vdW-DF2_prefactor_over_the_top_at_300_°C_per_s": "2.5e+12", "log10_rate_constant_per_s": {"rev-vdW-DF2": [10.1, 10.5, 10.8], "r²SCAN+rVV10": [10.2, 10.6, 10.9], "optB88-vdW": [9.2, 9.8, 10.2], "RPBE": [9.3, 9.9, 10.3], "range": [1.0, 0.8, 0.7], "range_without_RPBE": [1.0, 0.8, 0.7]}}, "backward": {"rev-vdW-DF2_zero_point_change_to_the_top_eV": -0.05, "rev-vdW-DF2_prefactor_over_the_top_at_300_°C_per_s": "7.3e+12", "log10_rate_constant_per_s": {"rev-vdW-DF2": [-10.2, -6.1, -3.3], "r²SCAN+rVV10": [-11.6, -7.3, -4.2], "optB88-vdW": [-9.8, -5.8, -3.0], "RPBE": [-9.5, -5.6, -2.8], "range": [2.1, 1.7, 1.4], "range_without_RPBE": [1.8, 1.5, 1.2]}}, "from_the_gas": {"about": "Of an ideal gas that is trapped at every collision, and then either leaves or takes this step, on 15 sites a nm². It assumes a free way to where the path begins, which may be a ready hole in the layer, so the real chance may be orders of magnitude lower.", "collisions_per_site_and_s_at_10_Pa": [12000.0, 11000.0, 10000.0], "log10_chance_per_collision_if_the_way_in_is_free": {"rev-vdW-DF2": [-0.1, -0.5, -0.8], "r²SCAN+rVV10": [0.0, 0.0, -0.1], "optB88-vdW": [-0.1, -0.4, -0.8], "RPBE": [-11.6, -10.2, -9.2], "range": [11.6, 10.2, 9.1], "range_without_RPBE": [0.1, 0.5, 0.7]}}}, "in_rev-vdW-DF2": {"apart": {"N2O*": "N to 1 Rh; O to 1 Rh", "N*": "N to 3 Rh", "NO*": "N to 3 Rh"}, "along_the_path": {"before": {"eV_against_the_top_on_the_structures_mesh": -0.09, "parting_N1–N2_Å": 1.35, "bonded": "N to 3 Rh; N to 1 Rh; O to 1 Rh"}, "top": {"eV_against_the_top_on_the_structures_mesh": 0.0, "parting_N1–N2_Å": 1.61, "bonded": "N to 3 Rh; N to 1 Rh; O to 1 Rh"}, "after": {"eV_against_the_top_on_the_structures_mesh": -1.21, "parting_N1–N2_Å": 2.96, "bonded": "N to 3 Rh; N to 2 Rh; O to 1 Rh"}}, "at_the_top": {"bonds_to_the_slab_Å": {"N1–Rh(s)": [1.92, 2.02, 2.02], "N2–Rh(s)": [2.11], "O3–Rh(s)": [2.14]}, "own_bonds_Å": {"N1–N2": 1.61, "N2–O3": 1.27}, "bader_charge_e": -0.98, "bader_charges_e": {"N1": -0.58, "N2": 0.12, "O3": -0.51}, "work_function_eV": {"the_layer_alone": 4.37, "with_it": 4.48}, "wavenumbers_cm-1": "343i 180 197 281 380 437 494 636 1104", "to_the_nearest_spectators_Å": ["N1–H(l) 2.62", "N2–H(l) 3.02", "O3–H(l) 3.03"], "structure_Å": "N1 0.00 0.00 1.05; N2 -1.36 -0.26 1.88; O3 -2.07 0.79 1.90; Rh(s) -1.35 -0.96 -0.11; Rh(s) 1.37 -0.92 -0.11; Rh(s) 0.08 1.50 -0.15; Rh(s) -2.62 1.39 -0.08; H(l) 1.46 -1.14 2.89; H(l) -4.15 -1.23 2.51; H(l) -1.15 3.60 2.55"}}, "notes": ["Some of the clean face's values are from a cell of another width.", "In RPBE the reactant lies above the free molecule at this structure, so barriers and rates from that state mean little there."], "run_times": ["a search for a fragment's layers with the learned potential PET-MAD (226 atoms): 5,466 s on 16 vCPUs (AMD EPYC).", "anneals by molecular dynamics, and relaxations with a learned potential, and not DFT (142 atoms): 129 s on one shared H100.", "relaxations with a learned potential, and not DFT (142 atoms): 2 s on one shared H100.", "rev-vdW-DF2 relaxation of a slab in our DFT code, 4 runs (142 atoms): 173 to 250 s each on 16 vCPUs (AMD EPYC).", "a run of our DFT code that needed more memory, 2 runs (142 to 145 atoms): 953 to 1,196 s each on 16 vCPUs (AMD EPYC, Intel Xeon).", "rev-vdW-DF2 single point on a slab in our DFT code, with a search for lower electronic states, 2 runs (142 to 145 atoms): 484 to 598 s each on 32 vCPUs (AMD EPYC).", "a search for a fragment's poses with the learned potential PET-MAD (103 atoms): 685 s on 16 vCPUs (AMD EPYC).", "a search for a step's saddles with the learned potential PET-MAD, 2 runs (103 to 145 atoms): 1,071 to 3,673 s each on 16 vCPUs (AMD EPYC).", "a search for a fragment's poses among spectators with the learned potential PET-MAD (145 atoms): 1,593 s on 16 vCPUs (Intel Xeon).", "rev-vdW-DF2 search for a saddle and its ends in our DFT code, with the learned potential PET-MAD choosing the steps (145 atoms): 1,572 s on 16 vCPUs (AMD EPYC).", "rev-vdW-DF2 single point on a slab in our DFT code, with a search for lower electronic states, 2 runs (142 atoms): 87 to 978 s each on 16 vCPUs (AMD EPYC).", "r²SCAN+rVV10 single point on a slab in our DFT code, with a search for lower electronic states, 2 runs (142 to 145 atoms): 516 to 1,191 s each on 16 vCPUs (AMD EPYC, Intel Xeon).", "optB88-vdW single point on a slab in our DFT code, with a search for lower electronic states, 2 runs (142 to 145 atoms): 153 to 280 s each on 16 vCPUs (AMD EPYC, Intel Xeon).", "RPBE single point on a slab in our DFT code, with a search for lower electronic states, 2 runs (142 to 145 atoms): 143 to 373 s each on 16 vCPUs (AMD EPYC, Intel Xeon).", "rev-vdW-DF2 force constants of an adsorbate by finite differences in our DFT code (145 atoms): 1,245 s on 16 vCPUs (Intel Xeon)."]}